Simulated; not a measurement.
{"formula": "TlAuCl2", "space_group": "R-3m", "property": "band gap", "method": {"name": "HSE06, without phonons or spin–orbit coupling, but for the values that name the coupling", "program": "dft", "known_error": "In our tests on ten halides of Tl or Pb, HSE06 without spin–orbit coupling missed the measured gap by 0.3 eV on average, either way."}, "notes": ["HSE06's band edges were sought on its k-mesh, at points where the ground state's bands lie at or near their edges, and where its own levels pointed to a narrower gap. So a place that symmetry doesn't fix is usually taken from those bands, and is only rough.", "The change that spin–orbit coupling makes to the gap is from HSE06 made self-consistent with it.", "In our tests on five halides of Tl or Pb, HSE06's gap with the coupling was 0.4 to 1.0 eV narrower than the measured one.", "Coordinates of k are in the reciprocal axes of the conventional cell."], "caution": "The crystal's structure or ground state is in some doubt; see the notes after the results.", "values": {"band_gap_eV": 3.28, "gap_type": "indirect", "valence_top_at": "near k = (0.14, 0.43, 1)", "conduction_bottom_at": "zone-boundary point k = (0.5, 0, 0.5)", "least_direct_gap_eV": 3.84, "least_direct_gap_at": "zone-boundary point k = (0.5, 0, 0.5)", "band_gap_with_spin_orbit_eV": 3.0, "least_direct_gap_with_spin_orbit_eV": 3.45}, "structure": {"cell": {"a": 4.123, "c": 25.678}, "sites": [["Tl", "3a", 0, 0, 0], ["Au", "3b", 0, 0, 0.5], ["Cl", "6c", 0, 0, 0.4115]], "relaxed_in": "r²SCAN+rVV10", "starting_structure": "a calculated one from the Alexandria database"}, "ground_state": {"method": "r²SCAN+rVV10", "program": "dft", "energy_above_hull_meV_per_atom": 168, "band_gap_eV": 2.54, "band_gap_with_spin_orbit_eV": 2.22, "magnetic_order": "none"}, "notes_on_the_results": {"notes": ["The remaining notes are on the crystal's structure and ground state.", "The crystal's relaxation moved far from the starting structure."]}, "run_times": {"this_property": ["HSE06 single point with band energies, 2 runs (4 atoms): 4 s (32 k-points, bands at 1 k-point) and 12 s (100 k-points, bands at 3 k-points) on 16 vCPUs (AMD EPYC).", "HSE06+SOC single point with band energies (4 atoms, 32 k-points, bands at 1 k-point): 35 s on 16 vCPUs (Intel Xeon).", "Together these used 14 vCPU-minutes."]}}